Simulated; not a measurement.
{"formula": "CaAg3In2", "space_group": "Cmcm", "property": "relaxed structure and formation energy", "method": {"name": "r²SCAN", "program": "dft", "known_error": "On alloys and other crystals with few anions or none in our tests, it missed measured formation enthalpies by 0.05 eV per atom and volumes by 1.5% on average. Its competing phases and elements may have used any of our builds. Put on one zero, their energies agreed within 0.13 meV per atom in nine of ten, but about one magnetic run in fifty ended in another state."}, "notes": ["The hull is built from a list of measured and predicted phases of these elements, in the same method. Most of those were relaxed by a learned potential and then loosely by DFT, which in a few left the potential's cell as it was.", "In our tests the cohesive energies of 22 transition metals missed by 0.4 eV per atom on average, and a compound carries its elements' errors in proportion.", "The states at the Fermi level are averaged over about 0.1 eV.", "A label such as Ag1 counts that element's sites, in the structure's order.", "The formation energy is relative to fcc Ca, fcc Ag and tetragonal In."], "caution": "Some of these results are doubtful; see the notes after them.", "structure": {"cell": {"a": 10.74, "b": 8.484, "c": 6.064}, "sites": [["Ca", "4c", 0, 0.1519, 0.25], ["Ag", "4c", 0, 0.5179, 0.25], ["Ag", "8g", 0.1344, 0.793, 0.25], ["In", "8e", 0.2772, 0, 0]], "relaxed_in": "r²SCAN", "before_relaxation": {"source": "a guess, made by putting other elements into a known structure and scaling its cell", "space_group": "Cmcm", "cell": {"a": 10.751, "b": 8.954, "c": 5.952}, "sites": [["Ca", "4c", 0, 0.1832, 0.25], ["Ag", "4c", 0, 0.5623, 0.25], ["Ag", "8g", 0.1779, 0.7786, 0.25], ["In", "8e", 0.2858, 0, 0]]}}, "values": {"formation_energy_eV_per_atom": -0.186, "energy_above_hull_meV_per_atom": 111, "cohesive_energy_eV_per_atom": 2.77, "band_gap_eV": 0.0, "states_at_fermi_level_per_eV_per_atom": 0.46, "unenhanced_sommerfeld_coefficient_mJ_per_K2_per_mol_of_atoms": 1.09, "density_g_per_cm3": 7.13, "volume_Å3_per_atom": 23.02, "magnetic_order": "none", "dimensions_of_bonding": 3, "is_polar": false, "nearest_neighbours_Å": {"Ag–Ag": 2.74, "Ag–In": 2.78, "Ca–Ag": 3.1}, "neighbours": {"Ca": "7 Ag (1 at 3.10, 2 at 3.37 and 4 at 3.39 Å) and 4 In at 3.58 Å", "Ag1": "4 Ag (2 at 2.74 and 2 at 3.05 Å), 4 In at 2.84 Å and 1 Ca at 3.10 Å", "Ag2": "2 Ag at 2.74 and 2.89 Å, 4 In (2 at 2.78 and 2 at 3.06 Å) and 3 Ca (1 at 3.37 and 2 at 3.39 Å)", "In": "6 Ag (2 at 2.78, 2 at 2.84 and 2 at 3.06 Å), 2 In at 3.03 Å and 2 Ca at 3.58 Å"}, "shortest_distances_of_other_pairs_Å": {"Ca–Ca": 3.98}, "lowest_mixture_of_other_formulas": [{"formula": "CaIn2", "space_group": "P6_3/mmc", "share_of_atoms": 0.5, "formation_energy_eV_per_atom": -0.594, "structure_is_from": "the Materials Project"}, {"formula": "Ag", "share_of_atoms": 0.5}], "energy_above_that_mixture_meV_per_atom": 111}, "notes_on_the_results": {"notes": ["DFT reaches this structure both by itself and after a learned potential has taken the relaxation's first steps. No distortion of lower symmetry was looked for, except any that an order of spins or orbitals brings, so the crystal may be unstable against one.", "The crystal's relaxation moved far from the starting structure.", "Another structure of this formula, one from Alexandria in space group C2/m, lies 77 meV per atom below the crystal. That structure has a formation energy of −0.262 eV per atom and 22.0 Å³ per atom, and is listed with 12 atoms in its primitive cell. On its own mesh of k-points, that structure's gap is zero in r²SCAN.", "No lower state came from starting with parallel spins."]}, "run_times": {"relaxation_and_ground_state": ["The learned potential PET-MAD, first guess at the structure, which DFT may not use (12 atoms): 15 s on 4 vCPUs (AMD EPYC).", "r²SCAN single point, 5 runs (12 atoms): from 19 s (120 k-points, light settings) to 41 s (120 k-points, spin-polarised, light settings) on 4 vCPUs (Intel Xeon), summing to 2.8 min.", "r²SCAN single point (12 atoms, 336 k-points): 27 s on 16 vCPUs (Intel Xeon).", "r²SCAN relaxation, 3 runs (12 atoms): from 20 s (336 k-points, 5 steps) to 24 s (144 k-points, 6 steps) on 16 vCPUs (Intel Xeon), summing to 66 s.", "r²SCAN relaxation (12 atoms, 54 k-points, 7 steps): 40 s on 4 vCPUs (Intel Xeon).", "r²SCAN single point with band energies (12 atoms, 180 k-points, bands at 137 k-points): 23 s on 16 vCPUs (Intel Xeon).", "Together these used 46 vCPU-minutes."]}}